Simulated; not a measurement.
{"formula": "MoP2O7", "space_group": "P2_1", "property": "band gap", "method": {"name": "HSE06, without phonons or spin–orbit coupling", "program": "dft", "known_error": "In our one test on a magnet of a 4d or 5d metal HSE06's gap was about 2 eV wider than the measured one, and in 44 magnetic insulators of 3d metals it missed by 0.7 eV on average."}, "notes": ["The least direct gap is taken within one spin.", "An atomic sphere holds only a third to three quarters of a 4d or 5d ion's spin.", "Coordinates of k are in the reciprocal axes of the conventional cell.", "The remaining notes are on the crystal's structure and ground state.", "The gap in r²SCAN+U may be too narrow, but a U on Mo or W can also open a gap in a crystal that is really a metal.", "r²SCAN+U can choose the wrong magnetic order, or give one to a crystal that really has none."], "caution": "Some of these results are doubtful; see the notes after them.", "structure": {"cell": {"a": 4.915, "b": 8.325, "c": 7.037, "beta": 106.54}, "sites": [["Mo", "2a", 0.2193, 0, 0.2286], ["P", "2a", 0.237, 0.7367, 0.6118], ["P", "2a", 0.3846, 0.3108, 0.0025], ["O", "2a", -0.0091, 0.6802, 0.685], ["O", "2a", 0.1466, 0.4336, 0.9622], ["O", "2a", 0.1379, 0.8386, 0.4303], ["O", "2a", 0.2856, 0.1396, 0.0042], ["O", "2a", 0.4243, 0.854, 0.7795], ["O", "2a", 0.4258, 0.5948, 0.5901], ["O", "2a", 0.4336, 0.827, 0.1401]], "relaxed_in": "r²SCAN+U (U = 2.7 eV on Mo)", "starting_structure": "a calculated one from the Alexandria database"}, "values": {"band_gap_eV": 2.01, "gap_type": "indirect, but nearly direct", "valence_top_at": "zone-boundary point k = (0.5, 0, 0)", "conduction_bottom_at": "Γ", "least_direct_gap_eV": 2.04, "least_direct_gap_at": "Γ", "sizes_of_the_largest_moments_within_atomic_spheres_μB": {"Mo": 1.12}}, "ground_state": {"method": "r²SCAN+U", "program": "dft", "energy_above_hull_meV_per_atom": 0, "band_gap_eV": 1.71, "magnetic_order": "ferromagnetic"}, "notes_on_the_results": {"notes": ["Both edges belong to the majority spin.", "HSE06 can hold up moments and open a false gap in a compound of a 4d or 5d metal that is really a metal, as many ruthenates and molybdates are."]}, "run_times": {"this_property": ["HSE06 single point with band energies, 2 runs (20 atoms, 36 k-points, bands at 9 k-points, spin-polarised): 70 s to 3.0 min each on 16 vCPUs.", "PBEsol+U single point, 2 runs (20 atoms, 12 k-points, spin-polarised): 12 to 14 s each on 4 vCPUs (AMD EPYC).", "PBEsol+U search for the lowest filling of the orbitals (20 atoms, 12 k-points, spin-polarised, light settings): 62 s on 4 vCPUs (AMD EPYC).", "Together these used 73 vCPU-minutes."]}}